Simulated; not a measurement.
{"material": "amorphous SiO₂/largely crystalline HfO₂ with an oxide layer of 75% Dy and 25% Sm", "family": "dipole layers between amorphous silica and largely crystalline hafnia", "design": {"dopant": "Dy", "codopant": "Sm", "share": 25}, "added_cations_1e14_per_cm2": {"Dy": 5.44, "Sm": 1.81}, "method": "Learned potentials made this structure. NEP89 quenched the two films, and PET-MAD relaxed them, and then, with every mass set to 25 u, melted the middle of the stack at 5000 K, held it at 3200 K for 4.5 ps, cooled it to 1400 K in 9 ps and then to 100 K, and relaxed it. r²SCAN in our DFT code at 500 eV (PAW, Γ point, dipole correction) then relaxed it for up to 12 steps, towards 0.12 eV/Å. Atoms tagged 0 stayed where the potentials put them, and those tagged 2 moved as one body. The undoped stacks' and crystalline oxides' values were calculated beforehand in our DFT code, with the same PAW files. A threshold shift is the vacuum step of a blank, which is the same stack with a layer of HfO₂, less this stack's. The learned potential is poor for open 4f shells, so it melted Y in place of Dy, and only the DFT relaxation tells the two apart. There Dy is trivalent, with its 4f electrons held in the core, so their levels are left out of the gap. The learned potential is poor for open 4f shells, so it melted Y in place of Sm, and only the DFT relaxation tells the two apart. There Sm is trivalent, with its 4f electrons held in the core, so their levels are left out of the gap.", "check_against_measurements": "This method missed its check: for six elements, differences between mean shifts were 0.32 V off, where 0.25 was allowed and predicting no change gives 0.44. That supports a large change's direction, and not its size. The other quantities are unchecked. Measured with Dy alone, in other stacks: about −0.25 V from a 1 nm cap, of which an unknown share reached the interface (Van Elshocht et al., Journal of Vacuum Science and Technology B 27, 209, 2009). No measured shift was compared for Sm.", "limits": "There is no silicon channel, gate metal or fixed charge, and the layer was put at the interface by hand. The potentials have no explicit long-range electrostatics. PET-MAD's energies favour large dipoles more than r²SCAN's do, so it probably exaggerates differences between layers. The slab's free faces can set its gap. The melt's height is fixed by an assumed volume for each oxide, which the added thickness mostly repeats.", "note": "This is one small glass. Its step scatters from glass to glass by 0.6 to 1.2 V, depending on the layer, so only the mean of many is a prediction. A state's shares are as our DFT code divides it among the atoms, and another division would give other shares.", "caution": "Some of these results are doubtful; see the notes after them.", "zero_of_the_shifts": "The blank only adds HfO₂ to HfO₂, which should shift nothing, yet its vacuum step lies 0.26 ± 0.05 V from that of the stack with no layer, for an unknown cause. So the zero of these shifts is unsure by about that much, and those from the blank were mostly more negative than the measured ones.", "threshold_shift_of_all_cells_V": {"mean": -0.396, "standard_error": 0.062, "cells": 128, "mean_from_the_stack_with_no_layer": -0.131}, "r2SCAN": {"vacuum_step_hafnia_less_silica_eV": -1.133, "slab_gap_eV": 4.314, "highest_filled_state_shares": {"Si": 0.0, "O": 0.95, "Hf": 0.05, "Sm": 0.0, "Dy": 0.0}, "lowest_empty_state_shares": {"Si": 0.0, "O": 0.44, "Hf": 0.51, "Sm": 0.0, "Dy": 0.05}, "threshold_shift_V": -0.263, "largest_force_left_eV_per_angstrom": 0.11, "dopants": {"Dy": {"effective_coordination_number": 5.75, "oxygen_bond_angstrom": 2.303, "share_of_its_oxygens_on_Si": 0.42, "share_of_its_oxygens_on_Hf": 0.68}, "Sm": {"effective_coordination_number": 5.71, "oxygen_bond_angstrom": 2.347, "share_of_its_oxygens_on_Si": 0.42, "share_of_its_oxygens_on_Hf": 0.58}}, "Si_O_Si_bridges": 42, "oxygens_on_one_Si": 12, "O_O_bonds": 0}, "structure_from_the_learned_potentials": {"cell_angstrom": [10.5, 10.5, 29.0], "elements": "Si O O Si O O O O O O O O O O Si O O O O Si O Si O Si O O O Si O O Si O Si Si O O O O O Si O O Si Si Si Si Si O O O O O O Si Si O O O Si Si Si Si O O O O O O Si Si O O O O Hf O O Hf Hf O O Hf O O O O O Hf Hf O O Hf Hf O O Hf O O O O O Hf O O O Hf Hf Hf O O Hf O O O Hf O O O O O O O O Hf O Hf Hf Hf Hf O O O O O O O O Hf Hf Hf Hf O O O O O Sm Sm O Dy O O Dy Dy O Dy O Dy O Dy O O O O", "tags": "10011111001101001000000010101101100110010001010000011001001111001111100122122122222111111222112121112121222112121222112211221121211122121222111111111111111111111111", "positions_angstrom": [[4.925, 4.892, 9.677], [6.033, 1.217, 6.213], [3.886, 8.082, 8.528], [4.989, 5.324, 14.156], [1.668, 6.214, 11.771], [9.379, 10.422, 12.422], [10.126, 2.397, 11.69], [6.366, 5.181, 10.464], [4.447, 2.524, 7.939], [1.002, 2.716, 5.176], [2.127, 3.871, 11.339], [7.843, 3.606, 12.045], [8.086, 0.843, 7.898], [1.529, 7.898, 9.678], [3.244, 1.565, 8.469], [6.092, 9.52, 7.745], [10.128, 7.536, 13.032], [9.304, 9.105, 7.947], [6.905, 5.936, 5.941], [1.547, 9.244, 5.78], [5.449, 5.414, 8.192], [9.769, 4.477, 8.408], [0.288, 3.91, 7.308], [2.596, 6.413, 5.902], [6.555, 0.556, 12.246], [10.462, 9.365, 5.5], [7.775, 9.8, 10.091], [6.982, 0.121, 6.915], [3.753, 5.52, 15.223], [6.218, 4.366, 14.601], [2.14, 1.703, 5.79], [3.4, 5.516, 9.813], [6.768, 7.625, 13.506], [4.805, 9.402, 8.716], [7.857, 9.764, 5.846], [8.68, 3.867, 9.507], [5.379, 6.84, 13.737], [8.753, 5.523, 7.718], [1.642, 5.239, 5.304], [3.285, 2.765, 11.059], [5.622, 3.816, 6.04], [9.032, 7.354, 5.884], [8.516, 5.862, 6.154], [9.305, 3.238, 12.792], [4.952, 2.414, 6.388], [9.253, 6.227, 12.741], [9.152, 8.893, 6.312], [4.192, 6.049, 5.883], [2.104, 0.169, 5.238], [2.278, 7.878, 5.198], [9.487, 4.816, 5.293], [2.656, 1.86, 9.896], [10.016, 0.484, 9.825], [5.515, 5.344, 6.556], [2.284, 7.912, 8.28], [5.242, 9.601, 10.282], [2.138, 6.531, 7.458], [2.01, 1.713, 7.427], [8.821, 10.306, 8.964], [10.302, 0.788, 11.422], [1.855, 5.278, 10.447], [7.882, 4.658, 10.715], [3.814, 0.082, 8.306], [1.738, 9.137, 7.383], [0.54, 5.026, 9.487], [8.407, 8.964, 18.475], [4.66, 3.418, 10.415], [1.318, 0.298, 11.744], [6.586, 9.796, 11.202], [0.465, 4.179, 5.718], [3.65, 2.209, 5.441], [2.047, 9.076, 13.629], [7.279, 10.085, 23.758], [2.031, 3.074, 23.775], [3.488, 4.622, 16.982], [2.031, 10.078, 23.763], [4.474, 6.57, 23.824], [1.795, 8.354, 19.369], [5.904, 3.074, 22.284], [9.718, 3.077, 23.821], [7.278, 3.081, 23.751], [0.658, 10.079, 22.291], [9.72, 6.581, 23.815], [4.455, 2.939, 16.382], [3.545, 0.864, 18.133], [8.868, 1.045, 19.374], [1.115, 3.044, 20.071], [7.891, 8.271, 16.685], [5.842, 4.616, 19.373], [2.031, 6.581, 23.774], [4.475, 3.068, 23.819], [0.66, 3.08, 22.3], [1.703, 4.97, 19.633], [0.848, 0.441, 15.028], [10.044, 4.828, 22.006], [4.69, 1.042, 16.546], [2.067, 8.326, 21.812], [0.745, 9.961, 19.943], [5.956, 10.196, 20.11], [9.131, 6.768, 16.504], [7.315, 8.328, 21.807], [0.161, 5.474, 16.754], [10.042, 8.33, 22.0], [1.023, 6.74, 20.236], [2.07, 4.831, 21.819], [8.573, 8.329, 23.389], [3.323, 1.321, 23.397], [2.29, 0.651, 13.627], [3.72, 8.422, 19.245], [7.317, 4.836, 21.802], [0.345, 2.336, 15.58], [4.474, 10.071, 23.822], [5.502, 2.761, 20.196], [9.72, 10.079, 23.814], [8.57, 1.329, 23.386], [7.314, 1.329, 21.8], [0.891, 8.729, 17.587], [2.153, 5.97, 17.865], [10.043, 1.332, 22.002], [4.787, 1.322, 22.0], [0.088, 1.432, 17.412], [7.117, 8.682, 14.695], [4.792, 4.825, 22.009], [3.323, 8.32, 23.397], [3.59, 4.123, 19.129], [5.645, 8.361, 19.31], [8.57, 4.828, 23.389], [9.984, 10.158, 18.237], [5.905, 10.074, 22.289], [5.556, 4.981, 17.496], [3.92, 0.606, 14.77], [1.049, 6.308, 15.153], [2.067, 1.333, 21.812], [4.791, 8.322, 22.006], [7.872, 6.43, 13.553], [7.28, 6.58, 23.768], [7.499, 3.511, 18.804], [0.661, 6.579, 22.297], [5.91, 6.575, 22.294], [3.326, 4.822, 23.402], [6.951, 1.365, 19.516], [9.166, 9.727, 16.028], [10.418, 4.998, 18.716], [1.584, 2.693, 14.007], [4.235, 4.446, 13.024], [6.45, 1.291, 17.599], [6.975, 3.379, 16.395], [1.171, 8.424, 11.724], [9.957, 4.734, 13.167], [8.07, 0.199, 14.118], [6.767, 8.447, 12.116], [6.009, 8.271, 17.425], [0.616, 8.542, 15.203], [9.724, 2.974, 18.721], [8.802, 5.922, 11.192], [5.602, 2.461, 13.212], [5.907, 6.5, 20.084], [3.232, 1.933, 19.89], [3.657, 1.838, 12.315], [2.017, 4.871, 13.623], [9.42, 3.762, 16.489], [1.598, 3.802, 16.452], [9.174, 2.365, 14.156], [6.569, 1.625, 14.987]]}, "structure_after_r2SCAN": {"cell_angstrom": [10.5, 10.5, 29.0], "elements": "Si O O Si O O O O O O O O O O Si O O O O Si O Si O Si O O O Si O O Si O Si Si O O O O O Si O O Si Si Si Si Si O O O O O O Si Si O O O Si Si Si Si O O O O O O Si Si O O O O Hf O O Hf Hf O O Hf O O O O O Hf Hf O O Hf Hf O O Hf O O O O O Hf O O O Hf Hf Hf O O Hf O O O Hf O O O O O O O O Hf O Hf Hf Hf Hf O O O O O O O O Hf Hf Hf Hf O O O O O Sm Sm O Dy O O Dy Dy O Dy O Dy O Dy O O O O", "tags": "10011111001101001000000010101101100110010001010000011001001111001111100122122122222111111222112121112121222112121222112211221121211122121222111111111111111111111111", "positions_angstrom": [[4.894, 4.913, 9.672], [6.033, 1.217, 6.213], [3.886, 8.082, 8.528], [4.902, 5.308, 13.966], [1.54, 6.2, 11.755], [9.451, 10.354, 12.316], [10.066, 2.412, 11.614], [6.34, 5.204, 10.458], [4.447, 2.524, 7.939], [1.002, 2.716, 5.176], [2.068, 3.875, 11.271], [7.772, 3.564, 11.978], [8.086, 0.843, 7.898], [1.504, 7.801, 9.642], [3.244, 1.565, 8.469], [6.092, 9.52, 7.745], [9.975, 7.492, 13.103], [9.304, 9.105, 7.947], [6.905, 5.936, 5.941], [1.547, 9.244, 5.78], [5.449, 5.414, 8.192], [9.769, 4.477, 8.408], [0.288, 3.91, 7.308], [2.596, 6.413, 5.902], [6.618, 0.538, 12.132], [10.462, 9.365, 5.5], [7.813, 9.736, 10.041], [6.982, 0.121, 6.915], [3.701, 5.478, 15.064], [6.134, 4.342, 14.377], [2.14, 1.703, 5.79], [3.375, 5.54, 9.815], [6.686, 7.589, 13.413], [4.805, 9.402, 8.716], [7.857, 9.764, 5.846], [8.651, 3.854, 9.477], [5.276, 6.837, 13.564], [8.753, 5.523, 7.718], [1.642, 5.239, 5.304], [3.261, 2.797, 11.05], [5.622, 3.816, 6.04], [9.032, 7.354, 5.884], [8.516, 5.862, 6.154], [9.228, 3.199, 12.735], [4.952, 2.414, 6.388], [9.156, 6.166, 12.766], [9.152, 8.893, 6.312], [4.192, 6.049, 5.883], [2.104, 0.169, 5.238], [2.278, 7.878, 5.198], [9.487, 4.816, 5.293], [2.662, 1.871, 9.888], [10.031, 0.5, 9.763], [5.515, 5.344, 6.556], [2.284, 7.912, 8.28], [5.25, 9.591, 10.268], [2.138, 6.531, 7.458], [2.01, 1.713, 7.427], [8.83, 10.31, 8.935], [10.318, 0.824, 11.35], [1.808, 5.314, 10.419], [7.847, 4.652, 10.67], [3.814, 0.082, 8.306], [1.738, 9.137, 7.383], [0.494, 5.046, 9.464], [8.324, 8.895, 18.332], [4.648, 3.426, 10.393], [1.341, 0.373, 11.64], [6.62, 9.757, 11.132], [0.465, 4.179, 5.718], [3.65, 2.209, 5.441], [1.946, 9.038, 13.495], [7.155, 10.034, 23.53], [1.907, 3.022, 23.547], [3.442, 4.549, 16.802], [1.907, 10.027, 23.535], [4.35, 6.52, 23.596], [1.728, 8.303, 19.189], [5.779, 3.023, 22.056], [9.594, 3.026, 23.593], [7.154, 3.03, 23.523], [0.534, 10.028, 22.063], [9.596, 6.53, 23.587], [4.351, 2.86, 16.155], [3.485, 0.808, 17.965], [8.778, 0.978, 19.188], [1.034, 2.99, 19.861], [7.832, 8.208, 16.547], [5.765, 4.553, 19.19], [1.906, 6.53, 23.546], [4.35, 3.017, 23.591], [0.536, 3.029, 22.072], [1.62, 4.921, 19.427], [0.814, 0.386, 14.931], [9.919, 4.777, 21.778], [4.622, 0.973, 16.372], [1.943, 8.275, 21.583], [0.66, 9.908, 19.762], [5.835, 10.157, 19.892], [9.084, 6.721, 16.344], [7.191, 8.277, 21.578], [0.118, 5.425, 16.59], [9.918, 8.279, 21.772], [0.931, 6.688, 20.017], [1.946, 4.78, 21.59], [8.449, 8.278, 23.16], [3.199, 1.27, 23.168], [2.267, 0.586, 13.534], [3.652, 8.346, 19.028], [7.193, 4.785, 21.574], [0.306, 2.27, 15.448], [4.35, 10.02, 23.594], [5.399, 2.69, 19.973], [9.596, 10.028, 23.586], [8.446, 1.278, 23.157], [7.19, 1.278, 21.572], [0.808, 8.67, 17.421], [2.081, 5.904, 17.67], [9.918, 1.281, 21.773], [4.663, 1.271, 21.772], [0.032, 1.381, 17.278], [7.016, 8.653, 14.592], [4.668, 4.774, 21.781], [3.198, 8.27, 23.169], [3.52, 4.067, 18.936], [5.577, 8.302, 19.119], [8.446, 4.777, 23.16], [9.899, 10.104, 18.076], [5.78, 10.023, 22.061], [5.499, 4.907, 17.314], [3.857, 0.363, 14.676], [1.021, 6.269, 15.024], [1.943, 1.282, 21.584], [4.666, 8.271, 21.778], [7.742, 6.354, 13.514], [7.156, 6.529, 23.539], [7.428, 3.433, 18.653], [0.537, 6.528, 22.069], [5.785, 6.524, 22.066], [3.202, 4.771, 23.174], [6.865, 1.304, 19.308], [9.089, 9.686, 15.899], [10.338, 4.948, 18.536], [1.508, 2.63, 13.86], [4.144, 4.461, 12.829], [6.405, 1.195, 17.383], [6.968, 3.316, 16.195], [0.888, 8.475, 11.632], [9.856, 4.677, 13.175], [8.018, 0.125, 13.99], [6.812, 8.408, 12.03], [5.942, 8.17, 17.246], [0.55, 8.482, 15.092], [9.651, 2.914, 18.557], [8.777, 5.89, 11.19], [5.665, 2.502, 12.971], [5.798, 6.439, 19.877], [3.161, 1.891, 19.707], [3.667, 1.847, 12.288], [1.953, 4.826, 13.527], [9.396, 3.701, 16.337], [1.554, 3.752, 16.266], [9.074, 2.285, 14.061], [6.477, 1.553, 14.758]]}, "notes_on_the_results": {"known_limit": "Where our DFT code holds a lanthanide's 4f shell in the core, it uses pslibrary's PAW files with an added f projector. That projector was set by agreement with VASP, so a repeat in VASP isn't wholly independent. "}, "run_times": ["melt and quench of 2 cells with the learned potential PET-MAD, 64 runs (164 atoms): 2,102 to 5,793 s each on 4 vCPUs (AMD EPYC, Intel Xeon).", "r²SCAN relaxation in our DFT code, 128 runs (164 atoms): 162 to 1,256 s each on 16 vCPUs (AMD EPYC, Intel Xeon).", "HSE06 single point in our DFT code, 4 runs (164 atoms): 432 to 1,277 s each on 16 vCPUs (AMD EPYC, Intel Xeon)."]}